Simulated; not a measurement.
{"formula": "Hf4InAlN2", "space_group": "P-6m2", "property": "Bader charges", "method": {"name": "r²SCAN, with Bader's analysis of the density", "program": "our DFT code", "known_error": "In our tests on over 100 crystals, our DFT code's and VASP's mean charges of an element differed by 0.01 e in the median, and by about 0.3 e at most, in perchlorates, where our DFT code's match a calculation with all the electrons."}, "notes": ["A Bader charge is not an oxidation state: in a salt it's usually smaller, and in an alloy it also counts how the atoms share the space.", "Our own script averages the atoms' charges, and gives any maximum of the density on a bond between two like atoms of a non-metal or metalloid to those atoms.", "Electrons between the atoms, as in an electride, count as an atom's unless the density has a maximum there.", "The values leave out spin–orbit coupling."], "structure": {"cell": {"a": 3.211, "c": 14.502}, "sites": [["Hf", "2g", 0, 0, 0.3436], ["Hf", "2h", "1/3", "2/3", 0.1695], ["In", "1a", 0, 0, 0], ["Al", "1d", "1/3", "2/3", 0.5], ["N", "2i", "2/3", "1/3", 0.2559]], "relaxed_in": "r²SCAN", "starting_structure": "a calculated one from the Open Quantum Materials Database"}, "values": {"mean_charges_e": {"Hf": 1.44, "In": -0.9, "Al": -0.89, "N": -2.0}, "mean_basin_volumes_Å3": {"Hf": 14.6, "In": 25.3, "Al": 22.2, "N": 11.9}}, "ground_state": {"method": "r²SCAN", "program": "our DFT code", "energy_above_hull_meV_per_atom": 19, "magnetic_order": "none"}, "run_times": {"this_property": ["Our DFT code, r²SCAN single point with Bader charges (8 atoms, 900 k-points): 53 s on 4 vCPUs (AMD EPYC)."]}}